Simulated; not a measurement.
{"formula": "Sr3Zn4Si4", "space_group": "Immm", "property": "relaxed structure and formation energy", "method": {"name": "r²SCAN", "program": "dft", "known_error": "On alloys and other crystals with few anions or none in our tests, it missed measured formation enthalpies by 0.05 eV per atom and volumes by 1.5% on average. Its competing phases and elements may have used one too. Put on one zero, their energies agreed within 0.13 meV per atom in nine of ten, but about one magnetic run in fifty ended in another state."}, "notes": ["A learned potential took the relaxation's first steps, and DFT finished it. No distortion of lower symmetry was looked for, except any that an order of spins or orbitals brings, so the crystal may be unstable against one.", "The hull is built from a list of measured and predicted phases of these elements, in the same method. Most of those were relaxed by a learned potential and then loosely by DFT, which in a few left the potential's cell as it was.", "The states at the Fermi level are averaged over about 0.1 eV.", "A label such as Sr1 counts that element's sites, in the structure's order.", "Our list of phases has no other structure of this formula, so none was compared."], "values": {"formation_energy_eV_per_atom": -0.439, "energy_above_hull_meV_per_atom": 9, "cohesive_energy_eV_per_atom": 3.16, "band_gap_eV": 0.0, "states_at_fermi_level_per_eV_per_atom": 0.29, "unenhanced_sommerfeld_coefficient_mJ_per_K2_per_mol_of_atoms": 0.68, "density_g_per_cm3": 4.48, "volume_Å3_per_atom": 21.46, "magnetic_order": "none", "dimensions_of_bonding": 3, "is_polar": false, "nearest_neighbours_Å": {"Si–Si": 2.4, "Zn–Si": 2.43, "Sr–Zn": 3.26, "Sr–Si": 3.28}, "neighbours": {"Sr1": "4 Zn at 3.26 Å and 8 Si at 3.31 Å", "Sr2": "6 Si (4 at 3.28 and 2 at 3.36 Å) and 8 Zn (2 at 3.31, 2 at 3.34 and 4 at 3.36 Å) [1 more Si at 3.90 Å]", "Zn1": "4 Si (2 at 2.53 and 2 at 2.64 Å), 4 Zn at 3.08 Å and 4 Sr (2 at 3.31 and 2 at 3.34 Å)", "Zn2": "3 Si (2 at 2.43 and 1 at 2.45 Å) and 6 Sr (2 at 3.26 and 4 at 3.36 Å)", "Si1": "1 Si at 2.40 Å, 2 Zn at 2.43 Å and 6 Sr (4 at 3.31 and 2 at 3.36 Å)", "Si2": "5 Zn (1 at 2.45, 2 at 2.53 and 2 at 2.64 Å) and 4 Sr at 3.28 Å [1 more Sr at 3.90 Å]"}, "lowest_mixture_of_other_formulas": [{"formula": "Sr3Zn2Si4", "space_group": "C2/m", "share_of_atoms": 0.707, "formation_energy_eV_per_atom": -0.518, "structure_is_from": "Alexandria"}, {"formula": "Sr4Zn51", "space_group": "R-3", "share_of_atoms": 0.17, "formation_energy_eV_per_atom": -0.219, "structure_is_from": "the Materials Project"}, {"formula": "SrZn2Si2", "space_group": "I4/mmm", "share_of_atoms": 0.123, "formation_energy_eV_per_atom": -0.361, "structure_is_by_analogy": true}], "energy_above_that_mixture_meV_per_atom": 9}, "structure": {"cell": {"a": 4.257, "b": 4.462, "c": 24.848}, "sites": [["Sr", "2a", 0, 0, 0], ["Sr", "4j", 0.5, 0, 0.1492], ["Zn", "4i", 0, 0, 0.251], ["Zn", "4j", 0.5, 0, 0.4046], ["Si", "4i", 0, 0, 0.4517], ["Si", "4j", 0.5, 0, 0.306]], "relaxed_in": "r²SCAN", "before_relaxation": {"source": "a calculated one from the Open Quantum Materials Database", "space_group": "Immm", "cell": {"a": 4.275, "b": 4.445, "c": 24.968}, "sites": [["Sr", "2a", 0, 0, 0], ["Sr", "4j", 0.5, 0, 0.1487], ["Zn", "4i", 0, 0, 0.2504], ["Zn", "4j", 0.5, 0, 0.4047], ["Si", "4i", 0, 0, 0.4521], ["Si", "4j", 0.5, 0, 0.3063]]}}, "notes_on_the_results": {"notes": ["The formation energy is relative to fcc Sr (ferromagnetic in r²SCAN, unlike the real metal; the moments lower it by about 8 meV per atom), hcp Zn and diamond Si.", "The relaxed crystal is itself among the listed phases, one from OQMD.", "No lower state came from starting with parallel spins.", "Its electrons could fill whole bands, but these overlap the next by at least 1.61 eV."]}, "run_times": {"relaxation_and_ground_state": ["The learned potential PET-MAD, first guess at the structure, which DFT may not use (11 atoms): 10 s on 4 vCPUs (Intel Xeon).", "r²SCAN single point, 5 runs (11 atoms): from 12 s (128 k-points, light settings) to 28 s (128 k-points, spin-polarised, light settings) on 4 vCPUs (AMD EPYC), summing to 1.7 min.", "r²SCAN relaxation (11 atoms, 200 k-points, 5 steps): 13 s on 16 vCPUs (AMD EPYC).", "r²SCAN single point with band energies (11 atoms, 200 k-points, bands at 171 k-points): 17 s on 16 vCPUs (AMD EPYC).", "Together these used 15 vCPU-minutes."]}}